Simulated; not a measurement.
{"step": "Al(CH3)3* → Al(CH3)2* + CH3*", "covered_by": "CH3*, 6 in the cell, or 5.9 a nm²", "face": "Ru(0001)", "about": "Part of a network of reactions for the thermal atomic layer deposition of Ru on itself. The slab was cut from the crystal at rev-vdW-DF2's lattice (a = 2.711, c = 4.276 Å), and is 6.4 Å thick, with its lowest 50% of atoms held. In rev-vdW-DF2's tests of this slab with Cl, CO and an adatom, a finer k-mesh than the energies' moved an energy of adsorption by up to 0.01 eV (0.5%), a wider cell (where the site was the same) by 0.01 eV (0.6%), and more held layers by 0.07 eV (3.3%), where the percentages are of those energies' mean size.", "method": "Plane-wave PAW DFT in our DFT code. rev-vdW-DF2 made the structures and vibrations, from starts that learned potentials proposed, and r²SCAN+rVV10, optB88-vdW and RPBE are single points on those structures. optB88-vdW is close kin to rev-vdW-DF2, so their agreement shows little. RPBE has no dispersion, so it binds large fragments too weakly, to the slab and to each other. A star marks what is adsorbed. Energies are electronic, with no zero-point energy unless they say so. PET-MAD ran with D3 dispersion. The slab is Ru64, with its lowest 32 atoms held, in a cell of 1.02 nm² by 25 Å, with a dipole correction. Its k-mesh is 2×2 shifted for structures and 3×3 shifted for energies, which are extrapolated from a Gaussian smearing of 0.2 eV. Each energy had a search for lower electronic states. rev-vdW-DF2's also tested for a magnet, and the other methods have spin only where it found one. In a bond or a structure the slab's atoms are marked (s) and the layer's (l), and z is from the slab's highest atom under the layer alone. Atoms count as bonded within 1.22 times the sum of their covalent radii plus 0.1 Å, and hollows of different stacking aren't told apart. Wavenumbers are with the slab held still, so by the reduced mass the stretch of a bond to one of its atoms is too low, by up to about half where that atom is much the lighter. The layer is held still too, so the stretch of a heavy atom's bond to one of its light atoms can be several times too low. The layer's copies are spectators, and whatever the equation names is added to them. Every structure has that same count, which stay whole on the slab but are arranged anew, and its energy is taken against the layer alone, as its own search arranged it, which needn't be the lowest way. What is added can squeeze the spectators into the rest of a small cell, which can cost more than on a wide face at this coverage. Only a metal atom that is added, bare or in a complex, may bond to spectators, and not if one of its ligands is their like. Any other bond to one counts as another species, and so as another step. Whether such a layer would form, or last at a process's temperature, isn't tested here. Each reactant and product is at its lowest found, in a cell of its own with the whole layer. But Al(CH3)3* was sought by landing the free molecule, so a lower form may lie behind a barrier. A path may pass through such a form, and the values still count from the given one.", "the_layer_alone_in_rev-vdW-DF2": {"copies_by_their_bonds": {"C to 3 Ru": 4, "C to 2 Ru": 2}}, "search": "The learned potential PET-MAD began 18 scans and 40 guesses with the bonds half made, tried tops in 80 further arrangements of the spectators, and refined the lowest. DFT tried 3 of its lowest paths, and a lower one may exist. Moves between sites, of the spectators too, are taken to be faster than the step.", "known_errors": ["Against 15 barriers of small molecules on Ru, Rh, Ir and NiAl, derived from measurements (three are those of functionals that match molecular beams, one of them RPBE), the mean absolute error was 0.41 eV (46% of the mean size) in rev-vdW-DF2, 0.50 (55%) in r²SCAN+rVV10, 0.35 (39%) in optB88-vdW and 0.16 (18%) in RPBE. On average rev-vdW-DF2 put the 7 from the gas 0.56 eV (77%) too low, the 5 splittings on the surface 0.29 eV (31%) too low and the 3 recombinations 0.28 eV (22%) too high. In rev-vdW-DF2, 29 differences between them of over 0.2 eV (0.87 on average) were 58% off, and 86% had the right sign. So rev-vdW-DF2 missed our pass mark (0.2 eV and 25%, with differences under 50% off and 85% right in sign). RPBE met it. Trends between faces are barely tested. No measured case had a halogen, a precursor or a large ligand, or was on Mo or a silicide.", "In all 26 whole reactions that were checked against tabulated enthalpies (of metal halides, carbonyls and RuO₄), all four methods put the way from the gaseous precursor to the film too far uphill, by a mean 1.6 to 1.9 eV a molecule (47% to 57% of the mean size). Their spread doesn't show this error, and how it's shared among the steps is unknown.", "That check is of clean faces. Among spectators only two values were checked, water's binding among O on Ru and CO's barrier to burning among O on Rh (with 0.44 of a layer, against the measured 0.5), and the mean absolute error was 0.18 eV (20% of the mean size) in rev-vdW-DF2, 0.33 (37%) in r²SCAN+rVV10, 0.18 (21%) in optB88-vdW and 0.27 (30%) in RPBE. These are too few for a pass.", "A lower arrangement may exist. A fragment that is no step's reactant has seldom had such a start.", "Of 161 random states and tops on covered faces, a search twice as long from another seed found one lower by over 0.1 eV for 29 (18%), by 1.12 eV at most, and only a higher one for 25. It found one for 1 of the 2 that had none.", "In 14 random cases with no spin in the narrower cells, VASP's r²SCAN+rVV10 gave the saddles' heights over their two ends within 0.008 eV of this program's on average (1.0% of their mean size), and 0.04 eV at worst."], "outcome": "The top is a saddle that was converged on DFT's forces, with a negative curvature along its mode. DFT relaxations from its two sides gave the structures before and after it. Those could stop at 0.05 eV/Å, so either may be a shelf and no true minimum.", "top_above_the_reactants_eV": {"covered": {"rev-vdW-DF2": 0.32, "r²SCAN+rVV10": 0.37, "optB88-vdW": 0.34, "RPBE": 0.35, "range": "0.05 eV, 14% of their mean size (0.05 eV without RPBE)"}}, "top_above_the_free_molecule_eV": {"covered": {"rev-vdW-DF2": -0.82, "r²SCAN+rVV10": -1.06, "optB88-vdW": -0.91, "RPBE": 0.91, "range": "1.97 eV, 213% of their mean size (0.24 eV without RPBE)", "signs": "differ, but only by RPBE's"}}, "entrance": "PET-MAD pressed the molecule through the layer onto the slab and lifted it off in several ways, and DFT relaxed only the highest point of the lowest one or two, with the height of its centre held and springs that keep its bonds from stretching far, which can raise it. A point whose layer then moved by over 0.8 Å is passed over, so the easiest way in may be lower. It lay 4.4 Å from the slab, and at -0.15 eV against the free molecule in rev-vdW-DF2. So no clear barrier over the gas was seen, but the potential may hide one further in.", "rates": {"about": "By transition-state theory, at kT/h over the highest in free energy of the top and the two sides, with no tunnelling, diffusion or count of equivalent paths. Where two fragments meet, a constant is per site, and is to be multiplied by both coverages. The adsorbate's atoms vibrate harmonically on a rigid slab, with imaginary modes and those under 50 cm⁻¹ raised to that, which understates the entropy of what is loosely bound. They leave out the layer's own vibrations and the entropy of its arrangements. The products apart have no energy here, so no rise to them is counted.", "°C": [200, 300, 400], "forward": {"rev-vdW-DF2_zero_point_change_to_the_top_eV": -0.07, "rev-vdW-DF2_prefactor_over_the_top_at_300_°C_per_s": "2.5e+13", "log10_rate_constant_per_s": {"rev-vdW-DF2": [10.6, 11.1, 11.5], "r²SCAN+rVV10": [10.0, 10.7, 11.1], "optB88-vdW": [10.4, 11.0, 11.4], "RPBE": [10.3, 10.9, 11.3], "range": [0.6, 0.4, 0.4], "range_without_RPBE": [0.6, 0.4, 0.4]}}, "from_the_gas": {"about": "Of an ideal gas that is trapped at every collision, and then either leaves or takes this step, on 15 sites a nm². It assumes a free way to where the path begins, which may be a ready hole in the layer, so the real chance may be orders of magnitude lower.", "collisions_per_site_and_s_at_10_Pa": [9500.0, 8600.0, 8000.0], "log10_chance_per_collision_if_the_way_in_is_free": {"rev-vdW-DF2": [0.0, 0.0, -0.2], "r²SCAN+rVV10": [0.0, 0.0, 0.0], "optB88-vdW": [0.0, 0.0, 0.0], "RPBE": [-15.7, -13.9, -12.6], "range": [15.7, 13.9, 12.6], "range_without_RPBE": [0.0, 0.0, 0.2]}}}, "in_rev-vdW-DF2": {"apart": {"Al(CH3)3*": "Al to 3 Ru; C to 1 Ru (×2)", "CH3*": "C to 1 Ru"}, "along_the_path": {"before": {"eV_against_the_top_on_the_structures_mesh": -0.19, "parting_Al1–C6_Å": 2.15, "bonded": "Al to 3 Ru; C to 1 Ru (×2)"}, "top": {"eV_against_the_top_on_the_structures_mesh": 0.0, "parting_Al1–C6_Å": 3.44, "bonded": "Al to 3 Ru; C to 3 Ru"}, "after": {"eV_against_the_top_on_the_structures_mesh": 0.0, "parting_Al1–C6_Å": 3.57, "bonded": "Al to 3 Ru; C to 3 Ru"}}, "at_the_top": {"bonds_to_the_slab_Å": {"Al1–Ru(s)": [2.42, 2.72, 2.85], "C6–Ru(s)": [2.25, 2.38, 2.38]}, "own_bonds_Å": {"Al1–C2": 1.98, "Al1–C10": 2.03}, "bader_charge_e": 0.31, "bader_charges_e": {"Al1": 2.02, "C2": -0.69, "C6": -0.37, "C10": -0.69}, "work_function_eV": {"the_layer_alone": 3.84, "with_it": 4.12}, "wavenumbers_cm-1": "69i 50 89 92 133 153 180 205 219 264 294 347 366 378 497 521 530 583 608 619 684 1147 1151 1165 1301 1321 1341 1372 1394 1400 2827 2866 2868 2892 2915 2937 2982 2992 3008", "to_the_nearest_spectators_Å": ["H8–H(l) 1.88", "H9–H(l) 1.94", "H9–H(l) 1.96"], "structure_Å": "Al1 0.00 0.00 2.06; C2 0.69 0.73 3.77; H3 1.42 1.54 3.64; H4 -0.16 1.14 4.36; H5 1.16 -0.05 4.39; C6 2.73 -2.07 1.71; H7 1.91 -1.64 2.33; H8 3.64 -1.57 2.09; H9 2.80 -3.13 2.05; C10 -1.17 -1.57 2.58; H11 -1.78 -2.30 2.02; H12 -0.43 -2.17 3.14; H13 -1.86 -1.09 3.29; Ru(s) -1.27 -1.32 0.05; Ru(s) 0.06 1.09 -0.09; Ru(s) 1.46 -1.33 0.01; Ru(s) 2.76 -3.62 -0.09; Ru(s) 4.10 -1.33 -0.09; H(l) 5.48 -1.66 2.46; H(l) 3.78 -4.76 2.44; H(l) 1.58 -4.59 2.53"}}, "notes": ["On the clean face's lowest proposed path DFT found no saddle, as it only falls towards the products, so there is no top to compare.", "In RPBE the reactant lies above the free molecule at this structure, so barriers and rates from that state mean little there."], "doubts": ["Some of these results are doubtful; see the notes after them."], "notes_on_the_results": {"doubts": ["In rev-vdW-DF2 2 of 5 starts of Al(CH3)3* on the clean face didn't stay as they were. The lowest of those became Al(CH3)* + 2 CH3*, 0.56 eV below the given state, which may be short-lived."]}, "run_times": ["a search for a fragment's layers with the learned potential PET-MAD (120 atoms): 2,572 s on 16 vCPUs (AMD EPYC).", "anneals by molecular dynamics, and relaxations with a learned potential, and not DFT (88 atoms): 100 s on one shared H100.", "relaxations with a learned potential, and not DFT (88 atoms): 2 s on one shared H100.", "rev-vdW-DF2 relaxation of a slab in our DFT code, 5 runs (88 atoms): 51 to 152 s each on 16 vCPUs (AMD EPYC).", "rev-vdW-DF2 single point on a slab in our DFT code, with a search for lower electronic states, 4 runs (88 to 101 atoms): 25 to 915 s each on 16 vCPUs (AMD EPYC, Intel Xeon).", "a search for a fragment's poses with the learned potential PET-MAD (77 atoms): 966 s on 16 vCPUs (Intel Xeon).", "a search for a step's saddles with the learned potential PET-MAD, 2 runs (77 to 101 atoms): 1,074 to 1,676 s each on 16 vCPUs (Intel Xeon).", "a search for a fragment's poses among spectators with the learned potential PET-MAD (101 atoms): 690 s on 16 vCPUs (AMD EPYC).", "rev-vdW-DF2 search for a saddle and its ends in our DFT code, with the learned potential PET-MAD choosing the steps (101 atoms): 919 s on 16 vCPUs (Intel Xeon).", "r²SCAN+rVV10 single point on a slab in our DFT code, with a search for lower electronic states, 2 runs (88 to 101 atoms): 154 to 327 s each on 16 vCPUs (AMD EPYC, Intel Xeon).", "optB88-vdW single point on a slab in our DFT code, with a search for lower electronic states, 2 runs (88 to 101 atoms): 70 to 115 s each on 16 vCPUs (AMD EPYC, Intel Xeon).", "RPBE single point on a slab in our DFT code, with a search for lower electronic states, 2 runs (88 to 101 atoms): 59 to 74 s each on 16 vCPUs (AMD EPYC).", "rev-vdW-DF2 force constants of an adsorbate by finite differences in our DFT code, 3 runs (101 atoms): 477 to 2,066 s each on 16 vCPUs (AMD EPYC, Intel Xeon)."]}